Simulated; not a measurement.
{"formula": "BaMoO4", "space_group": "I4_1/a", "property": "the elastic constants, and the bulk, shear and Young's moduli, in HSE06+D3", "method": {"name": "small strains in HSE06, starting from the crystal as relaxed in HSE06+D3", "program": "dft", "run_in": "HSE06+D3", "as_run": ["The DFT code strained the relaxed crystal in HSE06+D3. Its stresses are corrected for a coarse k-mesh by runs of r²SCAN+rVV10."], "in_general": "The crystal is relaxed in HSE06, with D3 dispersion if its ground state is in HSE06+D3 or has layers, chains or molecules, and strained slightly along each independent direction, in its magnetic order. Each cell's atoms are relaxed on a coarse k-mesh, and r²SCAN's change of stress on a fine one corrects for that, except in magnetic, correlated or nearly gapless insulators. The moduli are Hill's means at 0 K. The DFT code relaxes the crystal and each strained cell's atoms, and gives the stresses. Our own scripts combine them and fit the constants."}, "notes": ["The DFT code strained the relaxed crystal in HSE06+D3. Its stresses are corrected for a coarse k-mesh by runs of r²SCAN+rVV10."], "values": {"bulk_modulus_in_HSE06+D3_in_GPa": 66, "shear_modulus_in_HSE06+D3_in_GPa": 28, "Young's_modulus_in_HSE06+D3_in_GPa": 72}, "structure": {"origin_choice": 2, "cell": {"a": 5.566, "c": 12.615}, "sites": [["Ba", "4a", 0, 0.25, 0.125], ["Mo", "4b", 0, 0.25, 0.625], ["O", "16f", 0.1214, 0.0178, 0.7026]], "relaxed_in": "HSE06+D3", "starting_structure": "a measured one from the Crystallography Open Database"}, "notes_on_the_results": {"notes": ["Elastic constants in GPa (atoms relaxed under strains of about 1%, x along a and y in the plane of a and b): C₁₁ = 103, C₁₂ = 58.9, C₁₃ = 46.2, C₃₃ = 89.0, C₄₄ = 30.6, C₆₆ = 37.0, C₁₆ = −12.0.", "A polycrystal, by Hill's mean: bulk modulus 65.8 GPa, shear modulus 27.5 GPa, Young's modulus 72.5 GPa, Poisson's ratio 0.32.", "Held at the hybrid's lattice and not its own, and with its atoms relaxed, r²SCAN+rVV10 gives a bulk modulus of 71.3 GPa and a shear modulus of 26.9 GPa."]}, "run_times": {"this_calculation": ["r²SCAN+rVV10 relaxation in a fixed cell for the elastic constants, 5 runs (12 atoms, 128 k-points): from 76 s to 2.0 min (both of those: 6 steps) on 16 vCPUs (Intel Xeon), summing to 8.4 min.", "HSE06+D3 relaxation in a fixed cell for the elastic constants, 4 runs (12 atoms, 16 k-points): from 46 s (3 steps) to 8.0 min (5 steps) on 16 vCPUs (Intel Xeon), summing to 14 min.", "r²SCAN+rVV10 single point for the elastic constants, 6 runs (12 atoms): from 8 s (16 k-points) to 43 s (128 k-points) on 4 vCPUs (Intel Xeon), summing to 2.3 min.", "r²SCAN+rVV10 single point for the elastic constants, 2 runs (12 atoms, 128 k-points): 5 to 6 s each on 16 vCPUs (Intel Xeon).", "Together these used 6.0 vCPU-hours."]}}